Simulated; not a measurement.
{"formula": "SrGa2Bi", "space_group": "P2_1/m", "property": "electric field gradients and quadrupole couplings", "method": {"name": "r²SCAN+rVV10", "program": "dft", "known_error": "In our tests on 74 crystals, 83 quadrupole couplings of various elements lay typically 10% from the measured ones, and within 25% four times in five, though small ones can be far off."}, "notes": ["The gradients are for atoms at rest. Vzz is the tensor's principal value of largest size. A coupling is the size of eQVzz/h, for the isotope's tabulated quadrupole moment Q (Stone, IAEA, INDC(NDS)-0833, 2021, and for Bi arXiv:2503.19488). A site's number counts its element's sites in the structure's order. The gradients are calculated with harder PAW data than usual, which can change the gradients at elements other than Bi by about a tenth.", "Spin–orbit coupling is left out, which can move the gradients at and beside Bi. In our tests it moved some heavy elements' by next to nothing, and Bi's in Bi₂Se₃ by over half."], "caution": "Some of these results are doubtful; see the notes after them.", "structure": {"cell": {"a": 4.65, "b": 4.314, "c": 10.627, "beta": 96.55}, "sites": [["Sr", "2e", 0.1922, 0.25, 0.2362], ["Ga", "2e", 0.2493, 0.25, 0.632], ["Ga", "2e", 0.7176, 0.25, 0.504], ["Bi", "2e", 0.3478, 0.25, 0.8971]], "relaxed_in": "r²SCAN+rVV10", "starting_structure": "a calculated one from the Alexandria database"}, "values": {"sites": {"Sr": {"Vzz_1e21_V_per_m2": 2.97, "asymmetry": 0.07, "isotope": "87Sr", "quadrupole_coupling_size_MHz": 21.9, "highest_NQR_line_MHz": 3.64}, "Ga1": {"Vzz_1e21_V_per_m2": 2.09, "asymmetry": 0.08, "isotope": "69Ga", "quadrupole_coupling_size_MHz": 8.63, "highest_NQR_line_MHz": 4.32}, "Ga2": {"Vzz_1e21_V_per_m2": -3.9, "asymmetry": 0.97, "isotope": "69Ga", "quadrupole_coupling_size_MHz": 16.1, "highest_NQR_line_MHz": 9.24}, "Bi": {"Vzz_1e21_V_per_m2": -77.4, "asymmetry": 0.72, "Vzz_axis": "at 77° to its shortest bond (to Ga)", "isotope": "209Bi", "quadrupole_coupling_size_MHz": 789, "highest_NQR_line_MHz": 126}}}, "ground_state": {"method": "r²SCAN+rVV10", "program": "dft", "energy_above_hull_meV_per_atom": 88, "magnetic_order": "none"}, "notes_on_the_results": {"notes": ["By Löwdin's projections, Bi's p orbital along the axis of Vzz holds 1.35 electrons, and the two across it 1.00 each on average. These counts move charge from anions to cations, so they compare only between sites with like neighbours, and to about 0.03 electron. In our tests such counts followed large changes of a gradient, but not always those of about 10%.", "At Sr, Ga1 and Ga2, a coarser mesh of k-points may change the gradient by up to a quarter, or by 0.04 × 10²¹ V/m² where it is small.", "Where the asymmetry is near 1, Vzz's sign and axis say little."]}, "run_times": {"this_property": ["r²SCAN+rVV10 single point with electric field gradients, 2 runs (8 atoms, 800 eV cutoff): 70 s (924 k-points) and 2.0 min (2,016 k-points) on 16 vCPUs (AMD EPYC).", "r²SCAN+rVV10 single point (8 atoms, 440 k-points): 17 s on 16 vCPUs (AMD EPYC).", "Together these used 55 vCPU-minutes."]}}